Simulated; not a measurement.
{"formula": "MgCdSe2", "space_group": "R3m", "property": "point defect", "of": {"defect": "F on Se's site", "site": ["Se", "3a", 0, 0, 0.3709]}, "method": {"name": "r²SCAN+rVV10 supercell at one k-point, searched from several starting structures in PBEsol, corrected for its size, and set against HSE06's band edges", "program": "VASP 6.6.1, with our DFT code for the band edges and the permittivity, and pydefect 0.10.1 for the correction"}, "notes": ["Charges from +1 to −1 were calculated, in a supercell of 48 atoms whose images lie 11.3 Å apart. There, at one mean-value k-point, away from Γ, VASP relaxed twelve defect structures with PBEsol, and then, with r²SCAN+rVV10, the best at each charge that the defect held. A relaxation stops, often at its first step in the second functional, once it is predicted to gain under 4 meV more in the first or 8 meV in the second, and that gain is counted. One that runs out of steps may have up to 50 meV left. The size correction (after Kumagai and Oba) uses a static permittivity of 7.9 to 8.1 by axis. Of two sites it is on the one that is lowest at a charge of +1, by 0.28 eV in PBEsol. Its other charges were started only there, and on another site its levels may differ.", "F₂ is taken as no richer than at 1000 K and 1 bar, and all else is at 0 K.", "Only the nearest neighbours are listed, so longer bonds may be left out.", "The remaining notes are on the crystal's structure and ground state.", "The gap in r²SCAN+rVV10 is typically 20 to 30% too narrow, by our tests."], "caution": "Some of these results are doubtful; see the notes after them.", "values": {"host_band_gap_eV": 2.31, "stable_charges": null, "transition_levels": [{"charges": "+1/0", "above_valence_band_eV": null, "below_conduction_band_eV": null}, {"charges": "0/-1", "above_valence_band_eV": null, "below_conduction_band_eV": null}], "formation_energy_with_fermi_level_at_valence_band_top_eV": {"+1": 0.33, "0": null, "-1": 4.19}, "formation_energy_with_fermi_level_in_mid_gap_eV": null, "growth_for_these_energies": {"favours_the_defect": "most", "chemical_potentials_from_elements_at_0_K_eV": {"F": -5.06, "Se": -1.45}, "in_equilibrium_with": ["the phases into which the crystal would decompose, in its place", "elemental Cd", "solid CdSe from the Materials Project", "solid MgSe from the Materials Project", "solid MgF₂ from the Materials Project"]}, "unpaired_electrons": {"+1": 0, "0": 1, "-1": 0}}, "structure": {"cell": {"a": 4.256, "c": 20.802}, "sites": [["Mg", "3a", 0, 0, 0], ["Cd", "3a", 0, 0, 0.4979], ["Se", "3a", 0, 0, 0.3709], ["Se", "3a", 0, 0, 0.8768]], "relaxed_in": "r²SCAN+rVV10", "starting_structure": "a calculated one from the Alexandria database"}, "ground_state": {"method": "r²SCAN+rVV10", "program": "our DFT code", "energy_above_hull_meV_per_atom": 15, "magnetic_order": "none"}, "notes_on_the_results": {"notes": ["Aligned by the mean electrostatic potential, HSE06's valence-band top lies 0.30 eV below r²SCAN+rVV10's, and its conduction-band bottom 0.18 eV above r²SCAN+rVV10's, whose gap is 1.84 eV with the supercell's settings. Unless it is said below, a deep level stays put while those edges move, so its depth changes by that edge's shift.", "At a charge of +1, it has 2 Mg at 1.93 Å, where Se had 3 Mg at 2.58 Å and 1 Cd at 2.64 Å (of which 1 Mg is now 3.85 Å away and 1 Cd is now 3.90 Å away), and lies 0.9 Å off the site, and one Cd atom has moved 0.7 Å away from the defect's site. At a charge of −1, it has 2 Mg at 1.90 Å, where Se had 3 Mg at 2.58 Å and 1 Cd at 2.64 Å (of which 1 Mg is now 3.57 Å away and 1 Cd is now 3.14 Å away), and lies 1.5 Å off the site, and one Cd atom has moved 1.0 Å towards the defect's site. At a charge of 0 the defect has the localised electron. 39% of its orbital is on one Cd, with 31% in all on three Se nearby. The Cd's 3 bonds to Se, of 2.56 Å, lengthen by between 0.12 and 0.19 Å. The Cd moves 1.02 Å relative to those neighbours.", "These energies put the crystal 15 meV per atom above its competing phases of other formulas, which is within the functional's error, so it is taken as level with them, which narrows the chemical potentials' range or fixes them.", "The following capture's numbers are only for information, and aren't settled, since the energy of one of its two charges isn't. At a charge of 0 the defect can capture a hole from the valence-band top, which frees 1.92 eV. The atoms then move, by 12.7 amu^½ Å in mass-weighted distance, and give 1.11 eV to phonons, so the emission peaks at 0.81 eV. Of that relaxation, 0.14 eV is the correction for the cell's size, mostly for the ions' polarisation beyond it. The motion and its forces are only those within the cell. By the forces that set off that motion, the phonons' mean energy is 18 meV, and so the Huang–Rhys factor is 62. That makes the band 0.33 eV wide at half its height in the cold, and 0.58 eV at 300 K. The two states' parabolas cross 0.15 eV up, which is the classical barrier to capture without light. Any error in HSE06's gap passes into these energies.", "At a charge of 0 the electron is loosely trapped. In our tests such ones came out up to 1.1 eV deeper than in HSE06, so that charge's energy and levels aren't settled. That charge may be the lowest in mid-gap, so the energy there isn't settled.", "These numbers aren't settled, and are only for information. The charges that came out stable are +1, 0 and −1. With the Fermi level at the valence-band top, the formation energy came out at 2.25 eV at a charge of 0. A localised carrier's energy is from an orbital of the distorted cell without it, and moves with its band edge from r²SCAN to HSE06. Counted from the valence-band top, the runs put the level (+1/0) at 1.92 eV and the level (0/−1) at 1.94 eV. In mid-gap the formation energy came out at 1.49 eV.", "Another form of this crystal is 1 meV per atom lower, so this one may be unstable to a distortion that this supercell can't hold."], "on_the_method": {"known_error": "Twenty donors' levels were 0.15 eV from measured ones on average, but the seven deeper than 0.1 eV were 0.4 off and the worst 1.4; formation energies were 0.5 eV off for Schottky and Frenkel pairs, nearly all in halides, and a like calculation of neutral oxygen vacancies was 0.8 eV off."}}, "run_times": {"this_property": ["Our DFT code, r²SCAN single point, 2 runs (4 atoms): 6 s (108 k-points) and 9 s (392 k-points) on 4 vCPUs (AMD EPYC).", "Our DFT code, r²SCAN single point with band energies, 3 runs (4 atoms): from 6 s (108 k-points, bands at 3 k-points) to 9 s (108 k-points, bands at 68 k-points) on 4 vCPUs, summing to 21 s.", "Our DFT code, HSE06 single point (4 atoms, 108 k-points): 11 s on 16 vCPUs (Intel Xeon).", "Our DFT code, r²SCAN DFPT Γ-point phonons, permittivity and Born charges with their ground state (4 atoms, 196 k-points, further k-points of its own for the field's response): 69 s on 4 vCPUs (Intel Xeon).", "pydefect, finite-size charge corrections, 14 runs: 1 to 3 s each on 4 vCPUs (AMD EPYC), summing to 28 s.", "Its runs, timed or not, include those on the perfect crystal, and any on an element, but not those behind its hull of competing phases."]}}